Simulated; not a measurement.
{"title": "SiH₂* → SiH* + H*, bridging neighbouring atoms of two dimers in one row (Si and Si) on Si(001)-2×1, strained by +3.0% in its plane", "sort": "decomposition of an adsorbed fragment", "process": "epitaxy on Si from the vapour, or its doping, pretreatment or contamination", "equation": "SiH₂* → SiH* + H*", "surface": "Si(001)-2×1, strained by +3.0% in its plane: rows of dimers, eight to a cell. It is clean but for the reacting site. The site is neighbouring atoms of two dimers in one row (Si and Si), which the group bridges. In the equation, * marks a group on the surface.", "series": [{"series": "decomposition of an adsorbed fragment, as the strain changes (reaction: SiH₂* → SiH* + H*; crystal: Si; face: (001)-2×1; cover of the other sites: none; bridging neighbouring atoms of two dimers in one row (Si and Si))", "what_changes": "the strain", "here": "strained by +3.0% in its plane"}, {"series": "decomposition of an adsorbed fragment, as the site changes (reaction: SiH₂* → SiH* + H*; crystal: Si; face: (001)-2×1; cover of the other sites: none; strain: strained by +3.0% in its plane)", "what_changes": "the site", "here": "bridging neighbouring atoms of two dimers in one row (Si and Si)"}], "method": {"slab": "The slab has 7 atomic layers, and was built, before its strain, at the bulk's r²SCAN+rVV10 lattice constants. Its lowest two layers are held, as is the underside's ending of H. The top's reconstruction and cover were chosen, and weren't tested against others. For this record DFT relaxed all but the 64 held atoms of the slab's 147 (Si₁₁₃H₃₄), in a periodic cell of 15.84 by 15.84 Å at 90° (2.51 nm²) that is 25 Å high.", "dft": "Plane-wave PAW DFT in our DFT code, with a cutoff of 510 eV (around which the plane waves fade out), the single k-point (0.25, 0.25), Gaussian smearing of 0.02 eV and a dipole correction. Structures were converged on r²SCAN+rVV10's own forces, to 0.03 eV/Å unless a doubt says otherwise, by our optimiser, in which a learned potential only chooses the next point. Each energy is then a single point with a search for lower electronic states, magnetic ones included. The values in HSE06-D3(BJ), rev-vdW-DF2 and RPBE are such single points on r²SCAN+rVV10's structures, and not those methods' own minima or saddles. RPBE has no dispersion term, so can put a state that dispersion binds, as it does a large adsorbed molecule, far too high.", "search": "Paths were searched with the potential PET-MAD (PET-MAD-S 1.6, learned from r²SCAN without spin), with D3(BJ) added. From 4 choices of reacting atoms it relaxed 98 poses with the bonds half made, tried to climb from 4 of them to saddles, and drove the bonds from 10 other starts, and found 14 paths, repeats included. The choices were of these sorts: the group's H moves to a surface Si atom that is bonded to its site; the group's H moves to a surface Si atom that is three or more bonds from its site. 2 of the lowest paths were then tried in DFT. The record gives one that runs downhill from the gas if there is one, and otherwise the lowest, preferring those without side reactions. Each saddle has a negative curvature in DFT, and was followed down on both sides. A lower path, or another reaction altogether, may exist.", "zero_point_terms": "They are harmonic, from the vibrations of 8 atoms at and around the reacting bonds, with all the others held. Each is for r²SCAN+rVV10's own states, and needn't suit a method whose value is between others."}, "known_errors": ["This sort of step missed our check against measurements. Against a barrier that we estimated from the measured lifetime of SiH₃ on Si(001) and an assumed prefactor, with zero-point terms added and the lowest of our mechanisms, r²SCAN+rVV10 was 0.34 eV too low (36% of its size). On the same structures the error was 0.34 eV (37%) in HSE06-D3(BJ), 0.53 eV (56%) in rev-vdW-DF2, 0.40 eV (43%) in RPBE.", "In 94 random steps of this kind, a second search with two to four times the tries found a path more than 0.1 eV lower, or one with no barrier, in 6, where barriers averaged 1.0 eV. Six slower ones hadn't ended, and neither search can find a mechanism that wasn't among its routes.", "On our structures, mostly of non-metals, VASP's single points repeated 133 of r²SCAN+rVV10's barriers to 0.008 eV on average (1% of their mean size), and 159 reaction energies to 0.012 eV (1%). A finer k-mesh moved such values by under 0.01 eV on average (under 1%), and by 0.17 eV at most.", "Energies are electronic ones, extrapolated to no smearing, with no zero-point, thermal or entropy terms and no spin–orbit coupling. They hold for this slab and coverage, and the slab's size wasn't varied for this case."], "doubts": ["Some of these results are doubtful; see the notes after them."], "reacting_bonds": {"site_and_mechanism": "the group's H moves to a surface Si atom that is bonded to its site", "bonds_to_form": ["H147–Si16"], "bonds_to_break": ["Si145–H147"]}, "outcome": "One saddle was found on the path.", "values": [{"quantity": "barrier", "definition": "The energy of the saddle less that of the path's start. In rev-vdW-DF2 and RPBE, another of the path's saddles or minima gives a larger value, which is the one given.", "eV": {"r²SCAN+rVV10": 0.95, "HSE06-D3(BJ)": 1.02, "rev-vdW-DF2": 0.7, "RPBE": 0.75}, "agreement": "The slab's 3 methods with dispersion span 0.32 eV, or 34% of r²SCAN+rVV10's value.", "zero_point_term_to_add_eV": {"r²SCAN+rVV10": -0.1}}, {"quantity": "reverse barrier", "definition": "The energy of the saddle less that of the path's end.", "eV": {"r²SCAN+rVV10": 0.81, "HSE06-D3(BJ)": 0.89, "rev-vdW-DF2": 0.6, "RPBE": 0.66}, "agreement": "The slab's 3 methods with dispersion span 0.29 eV, or 36% of r²SCAN+rVV10's value.", "zero_point_term_to_add_eV": {"r²SCAN+rVV10": -0.07}}, {"quantity": "reaction energy", "definition": "The energy of the path's end less that of the surface before the step. It's negative where the step releases energy. The product is the minimum in which this path ends, and may not be the lowest.", "eV": {"r²SCAN+rVV10": 0.11, "HSE06-D3(BJ)": 0.14, "rev-vdW-DF2": 0.09, "RPBE": 0.09}, "agreement": "The slab's 3 methods with dispersion agree on the sign, and span 0.05 eV, or 45% of r²SCAN+rVV10's value. RPBE, without dispersion, has the same sign as r²SCAN+rVV10.", "zero_point_term_to_add_eV": {"r²SCAN+rVV10": -0.03}}, {"quantity": "reaction energy to the lowest product found", "definition": "The same equation's energy, to the lowest product of a separate search over sites and conformers, which a learned potential proposed and DFT relaxed. No path to that product was calculated. Its route or site, before it relaxed: the group's H moves to a surface Si atom that is bonded to its site. In it Si16 is bonded to H147, Si28, Si32 and Si15; Si145 is bonded to H146, Si15, Si11 and Si27; H147 is bonded to Si16. It's the lower of the two in r²SCAN+rVV10, but in RPBE the product of the plain reaction energy lies lower.", "eV": {"r²SCAN+rVV10": -0.41, "HSE06-D3(BJ)": -0.2, "rev-vdW-DF2": -0.03}}], "rate_constants": {"about": "log₁₀ of rates in s⁻¹ over one saddle at one site, by harmonic transition-state theory. Each takes its method's energies, and r²SCAN+rVV10's quantum vibrations of the atoms that the zero-point terms cover, with those under 50 cm⁻¹ raised to that. The spread is that of the methods with dispersion. It isn't the whole error, since tunnelling, other paths, anharmonic motion and the other atoms' entropy are left out. None is given where a barrier is too low for the theory, or from a molecule that the method binds by under 3kT. They haven't been checked against measurements, and aren't rates of growth or etching.", "tables": [{"of": "From the path's start over the saddle. In rev-vdW-DF2 and RPBE another saddle or minimum gives a larger rise, so there the step is probably slower.", "rates": [{"celsius": 400, "log10_per_second": {"r²SCAN+rVV10": 6.6, "HSE06-D3(BJ)": 6.0, "rev-vdW-DF2": 9.1, "RPBE": 8.6}, "spread_in_decades": 3.1}, {"celsius": 600, "log10_per_second": {"r²SCAN+rVV10": 8.1, "HSE06-D3(BJ)": 7.7, "rev-vdW-DF2": 10.0, "RPBE": 9.7}, "spread_in_decades": 2.3}, {"celsius": 800, "log10_per_second": {"r²SCAN+rVV10": 9.1, "HSE06-D3(BJ)": 8.8, "rev-vdW-DF2": 10.7, "RPBE": 10.3}, "spread_in_decades": 1.9}, {"celsius": 1000, "log10_per_second": {"r²SCAN+rVV10": 9.8, "HSE06-D3(BJ)": 9.5, "rev-vdW-DF2": 11.1, "RPBE": 10.8}, "spread_in_decades": 1.6}]}, {"of": "Backwards from the path's end over the saddle.", "rates": [{"celsius": 400, "log10_per_second": {"r²SCAN+rVV10": 7.2, "HSE06-D3(BJ)": 6.6, "rev-vdW-DF2": 8.7, "RPBE": 8.3}, "spread_in_decades": 2.1}, {"celsius": 600, "log10_per_second": {"r²SCAN+rVV10": 8.5, "HSE06-D3(BJ)": 8.1, "rev-vdW-DF2": 9.7, "RPBE": 9.4}, "spread_in_decades": 1.6}, {"celsius": 800, "log10_per_second": {"r²SCAN+rVV10": 9.3, "HSE06-D3(BJ)": 9.0, "rev-vdW-DF2": 10.3, "RPBE": 10.0}, "spread_in_decades": 1.3}, {"celsius": 1000, "log10_per_second": {"r²SCAN+rVV10": 9.9, "HSE06-D3(BJ)": 9.6, "rev-vdW-DF2": 10.7, "RPBE": 10.5}, "spread_in_decades": 1.1}]}]}, "notes": ["rev-vdW-DF2's values are less sure, since the program warned of the path's start (unconfirmed state).", "In rev-vdW-DF2 the atoms' moments differ much from r²SCAN+rVV10's in the saddle."], "states": {"about": "All of these are r²SCAN+rVV10's, unless a key names another method. An atom's number is its place in the cell, and a bonded neighbour is any atom within about 1.3 times the sum of the covalent radii, which at a saddle can be a mere contact. Energies count from the surface before the step, with any arriving gas far away. An imaginary wavenumber is from DFT's curvature along a direction that the optimiser's model gave, so its size is a lower limit. Stiff vibrations are the harmonic ones above 1300 cm⁻¹, of the atoms around the reacting bonds alone. Bader's charges are left out where their basins were doubtful, and on a slab with covalent bonds between like atoms, where their signs can mislead. Löwdin's are on another scale, and are too positive by the electrons that their orbitals miss, as their mean shows. Atoms' moments are Hirshfeld's. A slab's gap and edges are those of the whole thin slab at its k-points, surface states and underside included, so they aren't the material's own. Those points omit Γ, so they can overstate even the slab's gap, and serve only to compare states. The dipole is the whole cell's, and is positive where its positive end is on top.", "in_order": [{"state": "the surface before the step", "is": "a minimum", "energy_eV": 0.0, "lengths_Å": {"H147–Si16": 4.44, "Si145–H147": 1.49}, "stiff_vibrations_per_cm": [2147, 2168], "bonded_neighbours_Å": {"Si16": "Si28 2.35, Si32 2.36, Si15 2.40", "Si145": "H147 1.49, H146 1.49, Si11 2.41, Si15 2.42", "H147": "Si145 1.49"}, "loewdin_charges_e": {"Si16": 0.04, "Si145": 0.34, "H147": -0.06, "mean of all atoms": 0.04}, "moments_muB": {"cell": 0.0, "Si16": 0.56, "Si12": -0.54, "Si7": -0.4, "Si8": 0.37}, "gap_eV": {"r²SCAN+rVV10": 0.31, "HSE06-D3(BJ)": 0.62}, "band_edges_from_the_vacuum_eV": {"r²SCAN+rVV10": {"highest_filled": -5.05, "lowest_empty": -4.74}, "HSE06-D3(BJ)": {"highest_filled": -5.18, "lowest_empty": -4.56}}, "dipole_e_Å": -0.14}, {"state": "the path's start", "is": "a minimum", "energy_eV": -0.03, "lengths_Å": {"H147–Si16": 4.47, "Si145–H147": 1.49}, "stiff_vibrations_per_cm": [2147, 2168], "bonded_neighbours_Å": {"Si16": "Si28 2.35, Si32 2.37, Si15 2.40", "Si145": "H147 1.49, H146 1.49, Si11 2.41, Si15 2.41", "H147": "Si145 1.49"}, "loewdin_charges_e": {"Si16": 0.03, "Si145": 0.34, "H147": -0.06, "mean of all atoms": 0.04}, "moments_muB": {"cell": 0.0, "Si16": 0.55, "Si12": -0.55, "Si3": 0.42, "Si7": -0.41}, "gap_eV": {"r²SCAN+rVV10": 0.34, "HSE06-D3(BJ)": 0.68}, "dipole_e_Å": -0.11}, {"state": "the saddle", "is": "a saddle", "energy_eV": 0.93, "lengths_Å": {"H147–Si16": 1.72, "Si145–H147": 1.81}, "angles_deg": {"Si145–H147–Si16": 111}, "imaginary_wavenumber_per_cm": 667, "stiff_vibrations_per_cm": [2119], "bonded_neighbours_Å": {"Si16": "H147 1.72, Si28 2.36, Si15 2.38, Si32 2.45, Si145 2.91", "Si145": "H146 1.50, H147 1.81, Si15 2.37, Si11 2.44, Si16 2.91", "H147": "Si16 1.72, Si145 1.81"}, "loewdin_charges_e": {"Si16": 0.14, "Si145": 0.33, "H147": -0.05, "mean of all atoms": 0.04}, "moments_muB": {"cell": 0.0, "Si12": -0.45, "Si8": 0.34, "Si7": -0.33, "Si16": 0.16}, "gap_eV": {"r²SCAN+rVV10": 0.21, "HSE06-D3(BJ)": 0.46}, "dipole_e_Å": -0.08}, {"state": "the path's end", "is": "a minimum", "energy_eV": 0.11, "lengths_Å": {"H147–Si16": 1.49, "Si145–H147": 3.81}, "stiff_vibrations_per_cm": [2105, 2159], "bonded_neighbours_Å": {"Si16": "H147 1.49, Si28 2.37, Si32 2.38, Si15 2.41", "Si145": "H146 1.50, Si11 2.39, Si15 2.39", "H147": "Si16 1.49"}, "loewdin_charges_e": {"Si16": 0.17, "Si145": 0.19, "H147": -0.04, "mean of all atoms": 0.04}, "moments_muB": {"cell": 0.0, "Si145": 0.61, "Si12": -0.5, "Si7": -0.37, "Si8": 0.36}, "gap_eV": {"r²SCAN+rVV10": 0.33, "HSE06-D3(BJ)": 0.63}, "dipole_e_Å": -0.16}]}, "structures": {"about": "Positions in Å of the reacting groups and the atoms that hold them, with the vacuum along +z. The slab is periodic in its plane, so two bonded atoms may be printed a cell apart. The minima and saddles are r²SCAN+rVV10's.", "the path's start": "Si11 8.69 8.16 14.77; Si15 8.70 11.64 14.77; Si16 11.09 11.81 14.70; Si28 11.79 9.89 13.52; Si32 11.76 13.81 13.64; Si145 8.00 9.90 16.29; H146 6.50 9.90 16.24; H147 8.41 9.90 17.73", "the saddle": "Si11 8.76 8.19 14.82; Si15 8.60 11.73 14.67; Si16 10.97 11.71 14.72; Si28 11.77 9.88 13.46; Si32 11.78 13.79 13.70; Si145 9.13 10.10 16.30; H146 9.03 10.16 17.79; H147 10.80 10.79 16.16", "the path's end": "Si11 8.69 8.16 14.73; Si15 8.67 11.66 14.75; Si16 11.08 11.80 14.76; Si28 11.77 9.91 13.52; Si32 11.76 13.78 13.62; Si145 8.27 9.90 16.32; H146 9.00 9.90 17.63; H147 11.59 11.77 16.16"}, "notes_on_the_results": {"doubts": ["In at least one state a bare dimer is flat, with opposed spins, where the clean face's are buckled. ", "The single point of the lowest product has a force of 0.11 eV/Å, where the run that made its structure had 0.01.", "The program warned of the electronic state or energy of the lowest product (changed order).", "The program warned of the lowest product in rev-vdW-DF2 (changed order).", "The program warned of the lowest product in RPBE (changed order)."]}, "run_times": ["relaxations with the learned potential PET-MAD and D3(BJ) (147 atoms): 65 s on 8 vCPUs (AMD EPYC).", "r²SCAN+rVV10 relaxation in our DFT code, with the learned potential PET-MAD choosing the steps, 7 runs (147 atoms): 167 to 2,319 s each on 16 vCPUs (AMD EPYC, Intel Xeon).", "r²SCAN+rVV10 single point in our DFT code, with a search for lower electronic states, 10 runs (147 atoms): 256 to 1,307 s each on 16 vCPUs (AMD EPYC, Intel Xeon).", "search for the step's paths with the learned potential PET-MAD and D3(BJ) (147 atoms): 863 s on 16 vCPUs (Intel Xeon).", "r²SCAN+rVV10 search for saddles and their ends in our DFT code, with the learned potential PET-MAD choosing the steps (147 atoms): 4,034 s on 16 vCPUs (Intel Xeon).", "rev-vdW-DF2 single point in our DFT code, with a search for lower electronic states, 2 runs (147 atoms): 639 to 665 s each on 16 vCPUs (AMD EPYC, Intel Xeon).", "RPBE single point in our DFT code, with a search for lower electronic states, 2 runs (147 atoms): 544 to 893 s each on 16 vCPUs (Intel Xeon).", "HSE06-D3(BJ) single point in our DFT code, with a search for lower electronic states (147 atoms): 32 s on one H100.", "rev-vdW-DF2 single points on 3 structures in our DFT code, with a search for lower electronic states (147 atoms): 978 s on 16 vCPUs (AMD EPYC).", "RPBE single points on 3 structures in our DFT code, with a search for lower electronic states (147 atoms): 1,101 s on 16 vCPUs (Intel Xeon).", "HSE06-D3(BJ) single points on 3 structures in our DFT code, with a search for lower electronic states (147 atoms): 87 s on one H200.", "r²SCAN+rVV10 force constants by finite differences in our DFT code, 4 runs (147 atoms): 2,516 to 13,949 s each on 16 vCPUs (AMD EPYC, Intel Xeon).", "search for the lowest product with the learned potential PET-MAD and D3(BJ) (147 atoms): 526 s on 16 vCPUs (AMD EPYC).", "HSE06-D3(BJ) single point in our DFT code, with a search for lower electronic states (147 atoms): 2,774 s on 16 vCPUs (Intel Xeon)."]}